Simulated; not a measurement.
{"formula": "Hf2N2S", "space_group": "P-3m1", "property": "point defect", "of": {"defect": "Fe on Hf's site"}, "method": {"name": "HSE06 supercell at one k-point, with the atoms held where r²SCAN left them after a search in PBEsol, and corrected for its size", "program": "VASP 6.6.1, with our DFT code for the band gap and the permittivities, and pydefect 0.10.1 for the correction", "known_error": "Twelve levels of V to Ni in five semiconductors, none an oxide or halide, lay 0.2 eV too near the valence band on average and up to 0.75."}, "notes": ["Charges from 0 to −4 were calculated, in a supercell of 60 atoms whose images lie 9.6 Å apart. There, at one mean-value k-point, away from Γ, VASP relaxed 29 defect structures with PBEsol, and then, with r²SCAN, the best at each charge that the defect held. A relaxation stops, often at its first step in the second functional, once it is predicted to gain under 4 meV more in the first or 8 meV in the second, and that gain is counted. One that runs out of steps may have up to 50 meV left. The size correction (after Kumagai and Oba) uses a static permittivity of 21 to 25 by axis.", "Where Fe has a partly filled d or f shell, its levels are less sure, since its structures and spins come from semilocal functionals, and a hybrid too can misplace such a shell.", "Only the nearest neighbours are listed, so longer bonds may be left out.", "The remaining notes are on the crystal's structure and ground state.", "A real form can lie above another if it is made at high pressure or temperature. DFT can also misrank two forms, as r²SCAN puts rutile above anatase, and hcp Co above bcc.", "The gap in r²SCAN is typically 20 to 30% too narrow, by our tests."], "caution": "Some of these results are doubtful; see the notes after them.", "values": {"host_band_gap_eV": 1.76, "stable_charges": [0, -1, -2], "further_charges_may_be_stable": true, "transition_levels": [{"charges": "0/-1", "above_valence_band_eV": null, "below_conduction_band_eV": null}, {"charges": "-1/-2", "above_valence_band_eV": 1.35, "below_conduction_band_eV": 0.41}]}, "structure": {"cell": {"a": 3.579, "c": 6.418}, "sites": [["Hf", "2d", "1/3", "2/3", 0.2966], ["N", "2d", "1/3", "2/3", 0.6342], ["S", "1a", 0, 0, 0]], "relaxed_in": "r²SCAN", "starting_structure": "a calculated one from the Materials Project"}, "ground_state": {"method": "r²SCAN", "program": "our DFT code", "energy_above_hull_meV_per_atom": 15, "magnetic_order": "none"}, "notes_on_the_results": {"notes": ["VASP then ran HSE06 on three of the defect's structures and on the perfect cell, with the atoms held. Those are the states that were stable in r²SCAN or might become so, with any other spin that lay lowest in PBEsol but that neither of the two could hold, and the hybrid hasn't tested any other charge. The valence-band top is the perfect cell's highest level, moved by r²SCAN's step from its k-point to the true top, and the gap of 1.8 eV is HSE06's by our DFT code. These values leave out spin–orbit coupling, which hardly changes the ground state's gap.", "As the Fermi level rises through the gap, the defect's charge goes from 0 to −1, then −2. (0/−1) isn't settled: at a charge of 0, a further hole may well be held like the one before it, but this method can't show by how much. (−1/−2) lies 1.35 eV above the valence-band top and 0.41 eV below the conduction-band bottom. It isn't known whether the defect can turn positive.", "Counting from the valence-band top, the study from r²SCAN's energies, in the same gap, has (0/−1) at 0.29 eV; (−1/−2) at 1.61 eV.", "At a charge of −2, with four unpaired electrons and 93% of the atoms' spin on one Fe, it has 4 N at 2.06 to 2.20 Å and 1 S at 2.97 Å, where Hf had 4 N at 2.11 to 2.17 Å and 3 S at 2.81 Å (of which 2 S are now 3.11 Å away). At a charge of −1, with five unpaired electrons and 85% of the atoms' spin on one Fe, it has 4 N at 1.99 Å, where Hf had 4 N at 2.11 to 2.17 Å and 3 S at 2.81 Å (of which 3 S are now 3.18 Å away), and lies 0.4 Å off the site.", "These further numbers aren't settled. By HSE06's own states, at 0, −1 and −2, (0/−1) lies 0.05 eV inside the valence band.", "The remaining notes are on the crystal's structure and ground state.", "The crystal lies 15 meV per atom above another structure of this formula, one built by analogy with a form of Zr₂N₂S, in space group P6_3/mmc."]}, "run_times": {"this_property": ["Our DFT code, r²SCAN single point (5 atoms, 196 k-points): 5 s on 4 vCPUs (AMD EPYC).", "Our DFT code, HSE06 single point (5 atoms, 243 k-points): 13 s on 16 vCPUs (AMD EPYC).", "Our DFT code, r²SCAN single point with band energies (5 atoms, 320 k-points, bands at 4 k-points): 5 s on 4 vCPUs (AMD EPYC).", "Our DFT code, r²SCAN DFPT Γ-point phonons, permittivity and Born charges with their ground state (5 atoms, 243 k-points, further k-points of its own for the field's response): 32 s on 4 vCPUs (AMD EPYC).", "pydefect, finite-size charge corrections, 32 runs: 1 to 3 s each on 4 vCPUs (AMD EPYC), summing to 69 s.", "Its runs, timed or not, include those on the perfect crystal, and the semilocal search for the defect's structures."]}}